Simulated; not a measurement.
{"formula": "MnGa2TeS3", "space_group": "P1", "property": "magnetic ground state among collinear orders", "method": {"name": "r²SCAN", "program": "dft", "known_error": "On insulators without a U in our tests, it told rightly whether a magnet has a net moment or is an antiferromagnet in 124 of 135, missed measured ordered moments by 0.4 μB on average, and gave an order to 9 of 22 that really have none. Its competing phases and elements may have used one too. Put on one zero, their energies agreed within 0.13 meV per atom in nine of ten, but about one magnetic run in fifty ended in another state."}, "notes": ["The moments are spins alone, and a site's is that within a sphere whose radius is about 0.4 of its atom's shortest bond.", "The values with spin–orbit coupling rest on a further run, with no atom moved and the spins started along c. All the others leave it out."], "caution": "Some of these results are doubtful; see the notes after them.", "values": {"magnetic_order": "antiferromagnetic", "kind_of_order_is_decided_in_this_method": true, "net_moment_μB_per_formula_unit": 0.0, "site_moments_μB": {"Mn": [4.21, -4.21]}, "with_spin_orbit": {"sizes_of_spin_moments_μB": {"Mn": 4.2}}, "without_it_on_the_same_k_points": {"sizes_of_spin_moments_μB": {"Mn": 4.21}}, "list_of_orders": [{"order": "the ground state's order (spins opposed in all of the Mn–Mn pairs at 5.56 Å, none at 5.76 Å and none at 6.50 Å)", "energy_meV_per_magnetic_atom": -8.9}, {"order": "spins opposed in none of the Mn–Mn pairs at 5.56 Å, all at 5.76 Å and all at 6.50 Å", "energy_meV_per_magnetic_atom": -8.2}, {"order": "spins opposed in none of the Mn–Mn pairs at 5.56 Å, all at 5.76 Å and none at 6.50 Å", "energy_meV_per_magnetic_atom": -7.7}, {"order": "spins opposed in all of the Mn–Mn pairs at 5.56 Å, none at 5.76 Å and all at 6.50 Å", "energy_meV_per_magnetic_atom": -6.8}, {"order": "parallel spins", "energy_meV_per_magnetic_atom": 0}]}, "structure": {"cell": {"a": 5.557, "b": 5.757, "c": 6.502, "alpha": 113.34, "beta": 113.66, "gamma": 91.7}, "sites": [["Mn", "1a", 0, 0, 0], ["Ga", "1a", 0.2016, 0.734, 0.4651], ["Ga", "1a", 0.4599, 0.5117, 0.9772], ["Te", "1a", 0.5934, 0.1371, 0.6883], ["S", "1a", 0.1025, 0.6267, 0.7305], ["S", "1a", 0.3428, 0.4016, 0.2333], ["S", "1a", 0.8368, 0.8504, 0.23]], "relaxed_in": "r²SCAN", "starting_structure": "a calculated one from the Open Quantum Materials Database"}, "ground_state": {"method": "r²SCAN", "program": "dft", "energy_above_hull_meV_per_atom": 34}, "notes_on_the_results": {"notes": ["By their coarse meshes of k-points, the list's energies can be several meV off.", "Spins are opposed in all of the Mn–Mn pairs at 5.56 Å and in none at 5.76 Å. The spins form alternating (100) layers, 5.0 Å apart.", "This is the lowest state found from eight collinear starts. The list's distances and energies, per Mn, are from rougher runs with fewer k-points, on the structure relaxed from parallel spins. With the full k-points, and relaxed only where that promised a gain, this state lies 8.8 meV per Mn below parallel spins. Relaxing this order promised next to no gain, so its structure is the one to which the parallel start relaxed. The list leaves out further states, from −4.6 up.", "Without a U, the gap in r²SCAN of a compound with moments on an open d shell can be several times too narrow."]}}